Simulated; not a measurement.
{"formula": "ScNi2Al5", "space_group": "I4/mmm", "property": "optical response and colour of a metal", "method": {"name": "r²SCAN", "program": "dft", "known_error": "In our tests on 21 metals, its reflectance near 633 nm missed the measured one by 4 percentage points in the median, but by 19 to 28 in copper, TiN and AuAl₂, and in an earlier test by 38 in VN."}, "notes": ["The spectrum is that of independent particles, without local fields or spin–orbit coupling. The free electrons' damping isn't calculated, but taken as 0.1 eV. The transitions between bands are smeared by 0.1 eV, and their lifetimes, which would smooth peaks and dips, are left out.", "A reflectance is a flat surface's at normal incidence, and the colour is that of its mirror reflection in daylight. They and ε are means over polarisations. The film is free-standing and has that mean ε, and the sunlight is AM1.5G. The sphere is far smaller than the wavelength, and a value for a range is a mean over photon energy. The dip is the lowest clear local minimum from 390 to 750 nm, and its place is only rough.", "The lowest plasmon is taken as the first energy at which ε₁ rises through zero with an ε₂ under 2, or under 5 if that zero is sharp. The strongest peak of energy loss can lie far higher. Over 8 eV ε₁ often grazes zero, so the plasmon can be many eV wide, and another zero could have counted. Its energy hasn't been tested against measurement."], "values": {"unscreened_plasma_energy_of_free_electrons_eV": 5.22, "least_unscreened_plasma_energy_over_polarisations_eV": 4.02, "polarisation_of_plasmon_and_onset": "across c", "lowest_plasmon_eV": 16.63, "interband_onset_eV": null, "reflectance_percent": {"450 nm": 51, "550 nm": 50, "633 nm": 52, "650 nm": 52}, "permittivity_at_633_nm": {"ε1": 1.2, "ε2": 19}, "dip_in_reflectance": {"wavelength_nm": 510, "reflectance_percent": 47}, "interband_ε2": {"0.5 eV": 68, "0.75 eV": 31, "1 eV": 21, "1.25 eV": 20, "1.5 eV": 20, "2 eV": 19, "3 eV": 18, "5 eV": 9.4}, "colour_CIELAB": {"L*": 76, "a*": 3, "b*": -1, "C*": 4}, "sunlight_absorbed_by_an_opaque_piece_percent": 41, "daylight_through_a_10_nm_film_percent": 25, "width_of_hyperbolic_range_eV": 0.0, "absorption_of_a_small_sphere_in_water_um2_per_um3": {"400 to 700 nm": 13, "700 to 1350 nm": 6.5}, "mean_interband_ε2_from_800_to_2500_nm": 28}, "structure": {"cell": {"a": 3.989, "c": 14.583}, "sites": [["Sc", "2a", 0, 0, 0], ["Ni", "4e", 0, 0, 0.2393], ["Al", "2b", 0, 0, 0.5], ["Al", "8g", 0, 0.5, 0.148]], "relaxed_in": "r²SCAN", "starting_structure": "a calculated one from the Alexandria database"}, "ground_state": {"method": "r²SCAN", "program": "dft", "energy_above_hull_meV_per_atom": 33, "magnetic_order": "none"}, "notes_on_the_results": {"notes": ["The free electrons' plasma energy is 5.22 eV (5.7 across c and 4.0 along c). The plasmon is given for light polarised across c, where the crystal conducts best. That polarisation's ε₁ first rises through zero at 1.71 eV, but with an ε₂ of 15 that is too damped to count as a plasmon. The lowest zero that is sharp, or has little loss, is the plasmon at 16.63 eV.", "Up to 8 eV, the mean ε₂ of the transitions between bands has a local peak of 73 at 0.4 eV. For light polarised across c, the ε₂ of the transitions between bands is already over 1 at 0.3 eV, the lowest energy that is looked at, so no onset is given. A clear window, in which it stays under 1 just above the plasmon, is looked for only where the plasmon lies under 5 eV.", "At 633 nm, depending on the polarisation, it reflects 49% across c and 57% along c, a contrast of 9 points by the unrounded values.", "The absorption of a small sphere of it in water has no strong, clear peak between 0.5 and 5 eV, but rises to 57 μm² per μm³ by 5 eV. The sphere's plasmon needs ε₁ near −3.5 and a small ε₂.", "From 1.07 eV to 1.71 eV, ε₁ is negative for one polarisation and positive for another, and that is the widest of several such stretches. But to count as hyperbolic it has to be larger in size than ε₂ in both, and no such range is 0.05 eV wide. Within that stretch it comes nearest at 1.40 eV, where ε is −6.8 + 16i across c and 9.2 + 28i along c."]}, "run_times": {"this_property": ["r²SCAN single point with independent-particle optics (8 atoms, 512 k-points, 85 bands, k·p interpolation between the k-points): 59 s on 4 vCPUs (AMD EPYC)."]}}